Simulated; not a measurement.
{"formula": "Sc5ZrAs6", "space_group": "C2/m", "property": "plasma frequency and Fermi velocity", "method": {"name": "r²SCAN", "program": "The DFT code and BoltzTraP2 26.3.1", "known_error": "In our tests on 28 metals, its plasma frequencies missed the measured ones by 13% in the median and were mostly too high, most of all in the magnets Fe and FeSn, at 1.7 and 2.6 times the measured."}, "notes": ["BoltzTraP2 interpolated the bands from 654 irreducible k-points. The sums over the Fermi surface are at 300 K, without spin–orbit coupling. The plasma frequency is Drude's, unscreened. All electrons are taken to have one mean free path λ, which isn't calculated. Correlations that make electrons heavier are left out."], "structure": {"cell": {"a": 6.698, "b": 11.593, "c": 6.694, "beta": 109.48}, "sites": [["Sc", "2a", 0, 0, 0], ["Sc", "4g", 0, 0.3334, 0], ["Sc", "4h", 0, 0.1667, 0.5], ["Zr", "2d", 0, 0.5, 0.5], ["As", "4i", 0.2499, 0, 0.75], ["As", "8j", 0.2499, 0.1667, 0.2497]], "relaxed_in": "r²SCAN", "starting_structure": "a calculated one from the Alexandria database"}, "values": {"plasma_frequency_eV": 3.5, "rms_fermi_velocity_1e5_m_per_s": 7.09, "resistivity_times_mean_free_path_1e-16_ohm_m2": 28.8, "lowest_plasma_frequency_eV": 3.42, "highest_plasma_frequency_eV": 3.62, "resistivity_times_mean_free_path_along_best_axis_1e-16_ohm_m2": 27.0, "resistivity_times_mean_free_path_along_worst_axis_1e-16_ohm_m2": 30.1}, "ground_state": {"method": "r²SCAN", "program": "dft", "energy_above_hull_meV_per_atom": 0, "magnetic_order": "none"}, "notes_on_the_results": {"notes": ["The plasma frequency is 3.62 eV at 15° from the normal to the bc plane, 3.47 at 15° from c and 3.42 along b, with a root mean square of 3.50. On their own k-mesh, these sums have 0.19 states per eV and atom at the Fermi level.", "The resistivity times λ is 27.0 × 10⁻¹⁶ Ω m² at 6° from the normal to the bc plane, 29.4 at 6° from c and 30.1 along b, with a harmonic mean of 28.8."]}, "run_times": {"this_property": ["r²SCAN single point with band energies, 5 runs (12 atoms, 192 k-points): from 13 s (bands at 94 k-points) to 39 s (bands at 320 k-points) on 16 vCPUs (AMD EPYC), summing to 2.1 min.", "BoltzTraP2, band interpolation and Boltzmann transport, 3 runs (12 atoms, 6 bands): from 6 s (94 irreducible k-points) to 6 s (654 irreducible k-points) on 4 vCPUs (AMD EPYC), summing to 18 s.", "Together these used 35 vCPU-minutes."]}}